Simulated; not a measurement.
{"formula": "Au3Sb2", "space_group": "R-3m", "property": "Bader charges", "method": {"name": "r²SCAN, with Bader's analysis of the density", "program": "our DFT code", "known_error": "In our tests on over 100 crystals, our DFT code's and VASP's mean charges of an element differed by 0.01 e in the median, and by about 0.3 e at most, in perchlorates, where our DFT code's match a calculation with all the electrons."}, "notes": ["Sites are numbered by element in the order of the structure's list, and are given only where an element's atoms differ by 0.05 e or more.", "A Bader charge is not an oxidation state: in a salt it's usually smaller, and in an alloy it also counts how the atoms share the space.", "Our own script averages the atoms' charges, and gives any maximum of the density on a bond between two like atoms of a non-metal or metalloid to those atoms.", "Electrons between the atoms, as in an electride, count as an atom's unless the density has a maximum there.", "The values leave out spin–orbit coupling."], "values": {"mean_charges_e": {"Au": -0.42, "Sb": 0.63}, "charges_of_unlike_sites_e": {"Au1": -0.54, "Au2": -0.36}, "mean_basin_volumes_Å3": {"Au": 22.8, "Sb": 21.9}}, "structure": {"cell": {"a": 4.027, "c": 23.973}, "sites": [["Au", "3a", 0, 0, 0], ["Au", "6c", 0, 0, 0.1987], ["Sb", "6c", 0, 0, 0.4038]], "relaxed_in": "r²SCAN", "starting_structure": "a calculated one from the Alexandria database"}, "ground_state": {"method": "r²SCAN", "program": "our DFT code", "energy_above_hull_meV_per_atom": 33, "magnetic_order": "none"}, "run_times": {"this_property": ["Our DFT code, r²SCAN single point with Bader charges (5 atoms, 864 k-points): 14 s on 4 vCPUs (AMD EPYC)."]}}